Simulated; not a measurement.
{"material": "amorphous Si₅₆Al₃₅Zr₉ oxynitride with 34% N", "family": "silicate glasses and oxynitrides", "design": {"base": "Si", "second": "Zr", "second_percent": 9, "third": "Al", "third_percent": 35, "fourth": null, "fourth_percent": 0, "nitrogen": 34}, "nominal_atomic_percent": {"Al": 13.67, "N": 20.72, "O": 40.22, "Si": 21.88, "Zr": 3.52}, "method": "One cell of this glass, which learned potentials quenched from the melt and DFT then relaxed. One cell's values scatter about the glass's. Springs kept the hot anions from pairing. So fast a quench leaves more disorder than a real glass has, and the composition may really crystallise or unmix. VASP then calculated the cells in r²SCAN+rVV10 at one k-point, without spin. A learned potential proposes how the ions follow a strain or a field, and directions in which it slides are pinned. That can leave one cell's modulus a fifth too high. The moduli are Voigt's averages, an upper bound. Neighbours are counted within 1.32 times the cation's usual distance to its three nearest anions, and their means are over the cations. The mean bond length averages each kind of bond's median. The formation energy is from the elements' crystals and molecules, with no correction. The electrons' responses are plain r²SCAN's. The spectrum is of independent electrons on a finer mesh, with the empty bands raised by HSE06's shift. Tauc's line is fitted where α is 30,000 to 200,000 per cm, and no gap is given where it ends well below the cells' lowest transitions. The index is at 633 nm, from ε∞ in a finite field, with that spectrum's dispersion.", "check_against_measurements": {"summary": "Against measurements on dense films and bulk glasses of oxides and oxynitrides, this method's mean error, and its root-mean-square error in a change, were: density 1% low and 5% (45 cases); Young's modulus 18% low and 21% (29 cases); index 1% high and 3% (34 cases); dielectric constant κ 3% low and 37% (76 cases); Tauc gap 13% low and 23% (31 cases, and 1 with no value). Over amorphous materials of all sorts, they were 1% high and 2% for 50 bond lengths, and 1% high and 13% for 53 coordination numbers. No formation energy or thermal conductivity was compared.", "properties": {"density": {"bar": "met", "least_change_taken_as_resolved": "12%"}, "Young's modulus": {"bar": "missed, with an error in a change of 21% (23% among films), against a bar of 11% and 64% for predicting no change", "least_change_taken_as_resolved": "26%"}, "refractive index": {"bar": "missed, with an error in a change of 4.1% among films, against a bar of 3.5% and 19% for predicting no change", "least_change_taken_as_resolved": "7%"}, "dielectric constant κ": {"bar": "missed, with an error in a change of 37% (45% among films), against a bar of 15% and 90% for predicting no change", "least_change_taken_as_resolved": "45%"}, "Tauc gap": {"bar": "missed, with an error in a change of 23%, against a bar of 9% and 39% for predicting no change", "least_change_taken_as_resolved": "26%"}, "mean bond length": {"bar": "missed, with an error in a change of 2.7% among films, against a bar of 2% and 22% for predicting no change", "least_change_taken_as_resolved": "4%"}, "mean coordination number": {"bar": "missed, with an error in a change of 13% (15% among films), against a bar of 10% and 69% for predicting no change", "least_change_taken_as_resolved": "17%"}}}, "atoms_in_the_cell": {"Al": 14, "N": 20, "O": 41, "Si": 22, "Zr": 3}, "density_g_per_cm3": 3.105, "youngs_modulus_gpa": 153.306, "mean_coordination": 4.308, "mean_bond_length_angstrom": 1.79, "formation_energy_ev_per_atom": -2.414, "static_dielectric_constant": 8.32, "refractive_index": 1.791, "tauc_gap_ev": 4.975, "bulk_modulus_gpa": 108.447, "shear_modulus_gpa": 60.624, "electronic_dielectric_constant": 3.139, "hse06_gap_between_levels_at_gamma_ev": 4.597, "failures": [], "structure_from_the_learned_potential": {"cubic_cell_side_angstrom": 10.576, "positions_angstrom": {"Al": [[2.567, 9.997, 6.912], [6.101, 9.05, 0.624], [10.17, 8.293, 7.33], [0.288, 0.83, 2.354], [1.374, 10.217, 9.665], [2.294, 5.367, 9.277], [4.491, 4.172, 4.014], [6.233, 6.995, 3.58], [5.267, 1.663, 0.557], [8.615, 3.019, 6.257], [7.491, 7.884, 8.62], [4.792, 9.48, 5.406], [1.321, 3.882, 2.99], [3.462, 2.954, 9.194]], "N": [[7.366, 2.543, 0.189], [6.662, 7.901, 2.052], [2.906, 9.133, 5.147], [2.745, 4.022, 0.017], [4.274, 0.687, 1.852], [7.902, 3.615, 7.924], [4.606, 1.545, 9.374], [0.328, 0.701, 4.261], [10.131, 6.879, 6.178], [9.375, 7.122, 0.822], [1.199, 3.29, 4.704], [3.673, 4.295, 5.662], [2.858, 0.949, 4.138], [5.667, 0.115, 4.348], [8.965, 8.946, 8.96], [7.586, 6.78, 4.894], [5.852, 5.662, 6.973], [1.776, 1.089, 6.574], [9.479, 9.924, 6.605], [5.151, 3.542, 1.098]], "O": [[1.629, 10.019, 2.458], [2.466, 6.955, 9.897], [0.888, 2.436, 2.022], [3.643, 4.578, 8.305], [3.076, 4.14, 2.737], [1.338, 4.975, 6.919], [3.86, 6.161, 1.302], [7.441, 5.304, 1.153], [6.702, 8.273, 7.166], [6.789, 0.144, 0.785], [1.383, 7.141, 1.822], [3.363, 8.796, 1.051], [9.112, 4.631, 5.643], [10.462, 7.069, 8.726], [8.062, 6.19, 8.267], [1.307, 8.745, 7.262], [8.419, 10.151, 4.157], [7.788, 1.804, 5.398], [2.823, 10.124, 8.73], [7.471, 1.619, 2.827], [0.437, 8.916, 4.531], [0.357, 4.81, 1.738], [8.085, 0.995, 8.547], [5.347, 7.807, 5.066], [4.477, 10.177, 7.088], [5.436, 5.487, 3.523], [6.198, 4.754, 9.565], [0.115, 0.502, 8.672], [1.733, 2.456, 8.853], [0.611, 8.939, 10.475], [9.44, 0.716, 1.334], [10.177, 2.653, 7.093], [1.729, 5.779, 4.456], [9.771, 6.332, 3.427], [9.702, 2.693, 9.781], [5.059, 2.581, 3.795], [1.971, 0.616, 0.386], [0.58, 4.853, 9.371], [5.267, 9.488, 9.668], [6.937, 7.633, 10.242], [3.343, 6.737, 6.821]], "Si": [[1.604, 1.7, 4.991], [6.451, 7.087, 6.095], [7.259, 0.779, 4.249], [2.929, 10.358, 1.42], [10.008, 7.98, 10.025], [6.916, 4.994, 8.141], [0.791, 1.774, 7.715], [7.622, 6.938, 1.035], [4.456, 10.531, 8.758], [9.828, 10.08, 4.967], [3.773, 4.509, 1.281], [9.137, 6.188, 4.952], [8.208, 2.489, 9.214], [10.505, 6.402, 1.975], [9.164, 10.447, 8.153], [2.004, 4.518, 5.496], [4.468, 1.125, 3.558], [1.818, 10.023, 4.14], [2.731, 7.274, 0.87], [4.164, 5.332, 6.89], [6.573, 4.11, 0.46], [7.903, 1.209, 1.332]], "Zr": [[10.029, 5.265, 7.663], [1.757, 7.375, 5.708], [0.75, 3.292, 0.113]]}}, "structure_relaxed_by_dft": {"cubic_cell_side_angstrom": 10.566, "positions_angstrom": {"Al": [[2.562, 9.982, 6.914], [6.101, 9.037, 0.622], [10.166, 8.279, 7.325], [0.309, 0.823, 2.33], [1.364, 10.227, 9.665], [2.276, 5.355, 9.24], [4.481, 4.175, 4.002], [6.226, 6.991, 3.575], [5.283, 1.657, 0.559], [8.614, 3.025, 6.244], [7.474, 7.882, 8.609], [4.791, 9.469, 5.413], [1.315, 3.903, 3.007], [3.469, 2.954, 9.187]], "N": [[7.369, 2.54, 0.19], [6.648, 7.893, 2.05], [2.904, 9.129, 5.144], [2.745, 4.02, 0.01], [4.28, 0.684, 1.854], [7.892, 3.611, 7.913], [4.615, 1.546, 9.37], [0.333, 0.686, 4.247], [10.126, 6.868, 6.171], [9.37, 7.111, 0.817], [1.187, 3.287, 4.717], [3.667, 4.294, 5.652], [2.85, 0.945, 4.127], [5.661, 0.116, 4.353], [8.96, 8.933, 8.942], [7.577, 6.775, 4.89], [5.85, 5.651, 6.967], [1.765, 1.082, 6.568], [9.474, 9.907, 6.588], [5.147, 3.531, 1.108]], "O": [[1.635, 9.997, 2.453], [2.463, 6.944, 9.864], [0.888, 2.445, 2.047], [3.65, 4.564, 8.293], [3.069, 4.142, 2.737], [1.353, 4.974, 6.949], [3.85, 6.162, 1.294], [7.445, 5.296, 1.167], [6.674, 8.27, 7.161], [6.78, 0.144, 0.774], [1.385, 7.146, 1.813], [3.36, 8.795, 1.033], [9.105, 4.629, 5.632], [10.462, 7.054, 8.714], [8.052, 6.191, 8.255], [1.313, 8.729, 7.258], [8.404, 10.134, 4.137], [7.796, 1.802, 5.386], [2.815, 10.134, 8.736], [7.445, 1.617, 2.818], [0.435, 8.896, 4.524], [0.36, 4.81, 1.741], [8.077, 0.993, 8.534], [5.339, 7.8, 5.051], [4.468, 10.163, 7.086], [5.422, 5.488, 3.512], [6.203, 4.751, 9.567], [0.109, 0.501, 8.661], [1.739, 2.456, 8.847], [0.615, 8.935, 10.46], [9.436, 0.708, 1.333], [10.166, 2.664, 7.091], [1.712, 5.766, 4.452], [9.758, 6.332, 3.42], [9.704, 2.685, 9.764], [5.05, 2.582, 3.801], [1.942, 0.641, 0.407], [0.562, 4.842, 9.385], [5.266, 9.467, 9.656], [6.943, 7.628, 10.233], [3.347, 6.737, 6.814]], "Si": [[1.597, 1.696, 4.985], [6.44, 7.079, 6.087], [7.247, 0.776, 4.242], [2.931, 10.356, 1.419], [10.006, 7.969, 10.01], [6.91, 4.99, 8.138], [0.788, 1.778, 7.712], [7.615, 6.931, 1.041], [4.455, 10.524, 8.755], [9.81, 10.062, 4.951], [3.769, 4.507, 1.279], [9.13, 6.185, 4.949], [8.207, 2.487, 9.202], [10.496, 6.403, 1.969], [9.151, 10.431, 8.133], [1.996, 4.512, 5.51], [4.464, 1.124, 3.559], [1.809, 10.007, 4.138], [2.726, 7.272, 0.847], [4.164, 5.325, 6.883], [6.569, 4.104, 0.476], [7.898, 1.208, 1.327]], "Zr": [[10.017, 5.252, 7.677], [1.762, 7.37, 5.697], [0.759, 3.273, 0.133]]}}, "run_times": ["melt and quench on the learned potential PET-MAD-S 1.6, 5 runs (97 to 100 atoms): 6,294 to 6,880 s each on 4 vCPUs (AMD EPYC).", "r²SCAN+rVV10 relaxation in VASP, 6 runs (97 to 100 atoms): 171 to 528 s each on 16 vCPUs (AMD EPYC).", "r²SCAN response to a field in VASP, 4 runs (97 to 100 atoms): 1,132 to 1,198 s each on 16 vCPUs (AMD EPYC).", "r²SCAN+rVV10 force constants in VASP, 4 runs (97 to 100 atoms): 351 to 575 s each on 16 vCPUs (AMD EPYC).", "r²SCAN+rVV10 elastic constants in VASP, 6 runs (97 to 100 atoms): 459 to 660 s each on 16 vCPUs (AMD EPYC).", "HSE06 levels in VASP, 4 runs (97 to 100 atoms): 99 to 126 s each on 16 vCPUs (AMD EPYC, Intel Xeon).", "r²SCAN optical spectrum in VASP, 4 runs (97 to 100 atoms): 429 to 984 s each on 16 vCPUs (AMD EPYC).", "melt and quench on the learned potential PET-MAD-S 1.6 (with VASP's single points, to correct its pressure) (100 atoms): 2,905 s on 4 vCPUs (Intel Xeon)."]}